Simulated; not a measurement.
{"formula": "Sc3Rh4As4", "space_group": "Immm", "property": "optical response and colour of a metal", "method": {"name": "r²SCAN", "program": "dft", "known_error": "In our tests on 21 metals, its reflectance near 633 nm missed the measured one by 4 percentage points in the median, but by 19 to 28 in copper, TiN and AuAl₂, and in an earlier test by 38 in VN."}, "notes": ["The spectrum is that of independent particles, without local fields or spin–orbit coupling. The free electrons' damping isn't calculated, but taken as 0.1 eV. The transitions between bands are smeared by 0.1 eV, and their lifetimes, which would smooth peaks and dips, are left out.", "A reflectance is a flat surface's at normal incidence, and the colour is that of its mirror reflection in daylight. They and ε are means over polarisations. The film is free-standing and has that mean ε, and the sunlight is AM1.5G. The sphere is far smaller than the wavelength, and a value for a range is a mean over photon energy.", "The lowest plasmon is taken as the first energy at which ε₁ rises through zero with an ε₂ under 2, or under 5 if that zero is sharp. The strongest peak of energy loss can lie far higher. Over 8 eV ε₁ often grazes zero, so the plasmon can be many eV wide, and another zero could have counted. Its energy hasn't been tested against measurement."], "values": {"unscreened_plasma_energy_of_free_electrons_eV": 2.74, "least_unscreened_plasma_energy_over_polarisations_eV": 2.0, "polarisation_of_plasmon_and_onset": "along a", "lowest_plasmon_eV": 19.46, "interband_onset_eV": null, "reflectance_percent": {"450 nm": 50, "550 nm": 48, "633 nm": 50, "650 nm": 50}, "permittivity_at_633_nm": {"ε1": 8.1, "ε2": 22}, "interband_ε2": {"0.5 eV": 36, "0.75 eV": 25, "1 eV": 22, "1.25 eV": 20, "1.5 eV": 17, "2 eV": 22, "3 eV": 15, "5 eV": 8.8}, "colour_CIELAB": {"L*": 76, "a*": 1, "b*": -1, "C*": 1}, "sunlight_absorbed_by_an_opaque_piece_percent": 50, "daylight_through_a_10_nm_film_percent": 23, "width_of_hyperbolic_range_eV": 0.0, "absorption_of_a_small_sphere_in_water_um2_per_um3": {"400 to 700 nm": 12, "700 to 1350 nm": 5.1}, "mean_interband_ε2_from_800_to_2500_nm": 23}, "structure": {"cell": {"a": 3.93, "b": 6.972, "c": 13.192}, "sites": [["Sc", "2a", 0, 0, 0], ["Sc", "4j", 0.5, 0, 0.3767], ["Rh", "8l", 0, 0.2953, 0.3242], ["As", "4h", 0, 0.2022, 0.5], ["As", "4i", 0, 0, 0.2184]], "relaxed_in": "r²SCAN", "starting_structure": "a calculated one from the Alexandria database"}, "ground_state": {"method": "r²SCAN", "program": "dft", "energy_above_hull_meV_per_atom": 47, "magnetic_order": "none"}, "notes_on_the_results": {"notes": ["The free electrons' plasma energy is 2.74 eV (3.4 along a, 2.0 along b and 2.6 along c). The plasmon is given for light polarised along a, where the crystal conducts best. That polarisation's ε₁ first rises through zero at 0.91 eV, but with an ε₂ of 20 that is too damped to count as a plasmon. The lowest zero that is sharp, or has little loss, is the plasmon at 19.46 eV.", "Up to 8 eV, the mean ε₂ of the transitions between bands has a local peak of 22 at 1.9 eV. For light polarised along a, the ε₂ of the transitions between bands is already over 1 at 0.3 eV, the lowest energy that is looked at, so no onset is given. A clear window, in which it stays under 1 just above the plasmon, is looked for only where the plasmon lies under 5 eV.", "At 633 nm, by axis, ε is 8.6 + 13i along a, 4.9 + 33i along b and 11 + 20i along c. Depending on the polarisation, it reflects 41% along a, 59% along b and 49% along c, a contrast of 18 points.", "The absorption of a small sphere of it in water has no strong, clear peak between 0.5 and 5 eV, but rises to 51 μm² per μm³ by 5 eV. The sphere's plasmon needs ε₁ near −3.5 and a small ε₂.", "From 5.13 eV to 6.51 eV, ε₁ is negative for one polarisation and positive for another, and that is the widest of several such stretches. But to count as hyperbolic it has to be larger in size than ε₂ in both, and no such range is 0.05 eV wide. Within that stretch it comes nearest at 5.68 eV, where ε is 1.1 + 8.1i along a, −0.79 + 7.8i along b and 0.16 + 7.5i along c."]}, "run_times": {"this_property": ["r²SCAN single point with independent-particle optics (11 atoms, 432 k-points, 171 bands, k·p interpolation between the k-points): 2.9 min on 4 vCPUs (AMD EPYC)."]}}